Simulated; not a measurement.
{"property": "formation energy and charge levels of a defect in a 2D semiconductor or insulator", "host": "monolayer SnSe₂ (1T)", "formula": "SnSe2", "defect": "Y on a site of Se", "symbol": "Y_Se", "series": ["Atoms on a site of Se, in monolayer SnSe₂, with what is put in changing", "Monolayers with Y on the site of an anion, with the host changing"], "method": "Plane-wave PAW DFT in our DFT code, on a free-standing monolayer that repeats only in its plane, with no symmetry and no vibrations. r²SCAN+rVV10 made 82 rough relaxations in a cell of 36 sites at one k-point, from different sites, remade bonds, random moves and net spins, and from the lowest neutral shapes among 120 relaxations in a learned potential. The search had no starts from the learned potential PET-MAD. In 3,051 other cases its starts gave a neutral form over 0.1 eV (4% of a typical gap) below the other first starts' in 1.0%, and such a form of another defect in 2.4%. That test covered only neutral states. r²SCAN+rVV10 relaxed the lowest few at each charge in the main cell of 108 sites at Γ, and HSE06, which has no dispersion here, relaxed the lowest few of those, and each charge's shape at the next. r²SCAN+rVV10 also tried HSE06's lowest. rev-vdW-DF2 relaxed only r²SCAN+rVV10's lowest, or failing that HSE06's. Each of these three functionals has its own lattice, which is held. Forces were brought under 0.025 eV/Å. The charges from −2 to +2 were tried. The screened hybrid is a single point on HSE06's structure. It is r²SCAN with a share of exact exchange that follows the sheet's calculated screening, from 10% at short range to 100% at long range. Spin–orbit coupling is only in the values that name it, which are single points with any moment along the normal. Each listed charge's lowest state in the main cell was tested by our DFT code's search for lower electronic states. A charged cell is corrected to a lone defect by our own form of the dielectric-slab correction (after Komsa and others, Phys. Rev. X 4, 031044), with r²SCAN+rVV10's static polarisabilities and the far atoms' potentials.", "lab_check_and_known_error": "This kind missed its lab check for levels, sites and ionisation energies, and passed it for the type of doping. The levels were measured by tunnelling in Mo and W dichalcogenides on substrates, while these sheets are free, and are themselves uncertain by 0.1 to 0.35 eV. With spin–orbit shifts added, HSE06's one-electron levels missed 21 measured depths by 0.30 eV on average (14% of the gap, against a mark of 10%), mostly by being shallower, and ordered 87% of clearly different pairs rightly. Its charge transition levels missed 12 by 0.29 eV (15%), the screened hybrid's by 0.27 (14%), and both ordered only 55% rightly. HSE06 had the measured type of doping in 24 of 26 cases, and the site, shape or spin in 10 of 14, some of them measured on thicker crystals, and two hosts' ionisation energies missed by 3% on average. Before doubtful measurements were set aside those were 25 of 29, 10 of 15 and, for three hosts, 6%. No formation energy was checked against a measurement. In r²SCAN+rVV10, and mostly in Mo and W dichalcogenides, a cell about twice as large moved formation energies and levels by 0.02 eV on average (under 1% of the mean energy or gap), though a shallow carrier's can move by 0.2. In that functional VASP repeated 49 formation energies to 0.02 eV on average (0.7% of their mean size), and 99 levels to under 0.01 eV (0.3% of the gap). In 59 cases from across this kind, a search with three times the starts found an HSE06 state that was over 0.1 eV lower (4% of a typical gap) at 10 of 195 charges, by up to 0.85 eV, though at none in a Mo or W dichalcogenide.", "definitions": "A defect counts as named while its guests stay near their sites and no other atom leaves its own by most of a bond. Other defects of the same atoms, such as swaps, weren't searched in full. Charge transition levels are thermodynamic, between the lowest shapes and spins found at each charge, and include the weakly screened energy of charging a sheet in vacuum. Of the band gaps, only the screened hybrid's and G₀W₀'s have that energy too, so a level just beyond another method's edge (a negative depth) can be inside a free sheet's gap. The screened hybrid's depths can be a few tenths of an eV too large, as its gap is mostly wider than G₀W₀'s and lacks spin–orbit coupling. A substrate or a dielectric would narrow the gap, and make donors and acceptors shallower. A carrier spreads over the cell if its mean weight on the outer half of the atoms is over 60% of that on all. A charge that is only such a carrier isn't counted, and a method that doesn't hold a charge has no value for its levels. A defect that is positive at mid-gap acts as a donor, and one that is negative as an acceptor, while a neutral one may still be a deep trap. There two charges are given where a level lies within 0.1 eV, and a neutral defect's spread carrier counts as given up. The screening length is 2π times the in-plane polarisability. One-electron levels are Kohn–Sham eigenvalues above that method's valence band, aligned by the far atoms with no charge correction. They're among the ten bands on either side of the last filled one, less those that spread over the cell. Without spin or spin–orbit coupling each holds two electrons. HSE06's solid reservoirs have r²SCAN+rVV10's cells, which are scaled to its own minimum unless they hold layers, chains or molecules. In a limit that is rich in one of the host's elements, the monolayer sets the other's, and no further compound is considered. A method in which the monolayer is unstable against its elements has no such limits. Heights count from the bent sheet, and nearest atoms are in Å from the defect's middle, with z along the normal. Moments are Hirshfeld's. A small v is a vacancy.", "notes": ["In HSE06 and r²SCAN+rVV10 neutral Y_Se is metastable, since the same atoms are lower as another defect, which is described at the end. No barrier between them was calculated, and no other neutral value is of that form.", "At the charge -2, r²SCAN+rVV10 didn't hold a further electron at the defect.", "The charge +3 wasn't tried, and may be stable too.", "In HSE06 the charge +2 is stable over less than 0.15 eV, which is within the method's error."], "host_values": {"lattice_constants_Å": {"HSE06": [3.823], "r²SCAN+rVV10": [3.815], "rev-vdW-DF2": [3.848]}, "bonds_in_HSE06_Å": {"Sn–Se": [2.7]}, "band_gap_eV": {"HSE06": 1.52, "screened hybrid": 2.36, "r²SCAN+rVV10": 1.1, "rev-vdW-DF2": 0.71, "r²SCAN+rVV10 with spin–orbit coupling": 1.08, "G₀W₀ from r²SCAN, on HSE06's structure": 2.19}, "valence_band_from_the_vacuum_eV": {"HSE06": -6.58, "screened hybrid": -7.05, "r²SCAN+rVV10": -6.34, "rev-vdW-DF2": -6.17, "r²SCAN+rVV10 with spin–orbit coupling": -6.29}, "static_screening_length_in_r²SCAN+rVV10_Å": 57.8, "carriers_trapped_by_the_perfect_sheet": {"about": "In the same cells and methods, the sheet with no defect was searched for a pair of holes or of electrons that traps itself, from joined atoms and broken bonds, and in HSE06 for a single carrier, from a few distortions. A positive depth means that they are lower trapped than in the band, and a negative one that the state is metastable. No barrier to trapping was calculated, and none of this was checked against a measurement.", "states": [{"carriers": "two holes", "structure_in_HSE06": "Of the host's atoms, these have drawn together: Se–Se from 3.82 to 2.39 Å. Of the host's atoms, these have drawn apart: Se–Sn from 2.70 to 3.85 Å (×2). The sheet bends by 0.2 Å across the cell.", "transition": "(+2/0)", "above_the_valence_band_eV": {"HSE06": -0.08, "screened hybrid": 0.24, "r²SCAN+rVV10": -0.44}}]}, "formation_energy_eV_per_formula_unit": {"HSE06": -1.22, "r²SCAN+rVV10": -1.11, "rev-vdW-DF2": -0.81}}, "formation_energy_when_neutral_eV": {"caution": "Some of these results are doubtful; see the notes after them.", "from hcp Y and solid Se (P3_121)": {"HSE06": -1.05, "r²SCAN+rVV10": -0.78, "rev-vdW-DF2": -1.42}, "on the two limits": "They are lower bounds, since a guest's own compounds with the host's elements may form first, which can raise them by several eV.", "Sn-rich, with Y from hcp Y": {"HSE06": -1.66, "r²SCAN+rVV10": -1.33, "rev-vdW-DF2": -1.83}, "Se-rich, with Y from hcp Y": {"HSE06": -1.05, "r²SCAN+rVV10": -0.78, "rev-vdW-DF2": -1.42}, "notes_on_the_results": {"caution": ["The defect overlaps its images, so this value depends on the cell's size. In r²SCAN+rVV10 it moves by +0.20 eV from Γ to the zone's boundary. In rev-vdW-DF2 a carrier spreads over the cell, unlike in HSE06. At the charge 0 the same atoms were 1.4 eV lower as another defect, in HSE06, which isn't counted."]}}, "charge_with_the_Fermi_level_at_mid_gap": {"HSE06": "+1", "screened hybrid": "+1", "r²SCAN+rVV10": "+1", "rev-vdW-DF2": "+1"}, "charges_stable_within_the_gap": {"HSE06": [2, 1, 0], "screened hybrid": [2, 1, 0, -1]}, "charge_transition_levels": [{"transition": "(+2/+1)", "from_the_vacuum_eV": {"HSE06": -6.56, "screened hybrid": -6.6, "r²SCAN+rVV10": -6.57, "rev-vdW-DF2": -6.6, "r²SCAN+rVV10 with spin–orbit coupling": -6.56}, "above_the_valence_band_eV": {"HSE06": 0.02, "screened hybrid": 0.45, "r²SCAN+rVV10": -0.24, "rev-vdW-DF2": -0.42, "r²SCAN+rVV10 with spin–orbit coupling": -0.27}, "below_the_conduction_band_eV": {"HSE06": 1.5, "screened hybrid": 1.91, "r²SCAN+rVV10": 1.34, "rev-vdW-DF2": 1.14, "r²SCAN+rVV10 with spin–orbit coupling": 1.34}, "notes_on_the_results": {"caution": ["In HSE06 the perfect sheet's own level for trapped holes is deeper than this one or within 0.2 eV of it, so in this step the defect holds them little better, if at all."]}}, {"transition": "(+1/0)", "caution": "Some of these results are doubtful; see the notes after them.", "from_the_vacuum_eV": {"HSE06": -5.44, "screened hybrid": -5.5, "r²SCAN+rVV10": -5.53, "rev-vdW-DF2": -5.73, "r²SCAN+rVV10 with spin–orbit coupling": -5.52}, "above_the_valence_band_eV": {"HSE06": 1.14, "screened hybrid": 1.55, "r²SCAN+rVV10": 0.8, "rev-vdW-DF2": 0.44, "r²SCAN+rVV10 with spin–orbit coupling": 0.77}, "below_the_conduction_band_eV": {"HSE06": 0.38, "screened hybrid": 0.81, "r²SCAN+rVV10": 0.3, "rev-vdW-DF2": 0.27, "r²SCAN+rVV10 with spin–orbit coupling": 0.3}, "notes_on_the_results": {"caution": ["In rev-vdW-DF2 a carrier spreads over the cell, unlike in HSE06. At the charge 0 the same atoms were 1.4 eV lower as another defect, in HSE06, which isn't counted."]}}, {"transition": "(0/-1)", "caution": "Some of these results are doubtful; see the notes after them.", "from_the_vacuum_eV": {"HSE06": -5.01, "screened hybrid": -5.02, "r²SCAN+rVV10": -5.04, "r²SCAN+rVV10 with spin–orbit coupling": -5.03}, "above_the_valence_band_eV": {"HSE06": 1.57, "screened hybrid": 2.03, "r²SCAN+rVV10": 1.3, "r²SCAN+rVV10 with spin–orbit coupling": 1.27}, "below_the_conduction_band_eV": {"HSE06": -0.04, "screened hybrid": 0.33, "r²SCAN+rVV10": -0.2, "r²SCAN+rVV10 with spin–orbit coupling": -0.19}, "notes_on_the_results": {"caution": ["At the charge 0 the same atoms were 1.4 eV lower as another defect, in HSE06, which isn't counted."]}}], "agreement_of_the_methods": "HSE06, r²SCAN+rVV10 and rev-vdW-DF2 agree on the sign of the formation energy from the elements, and span 0.64 eV, or 45% of the largest. HSE06, screened hybrid, r²SCAN+rVV10 and rev-vdW-DF2 agree on its charge at mid-gap. From the vacuum, the 4 functionals' (+2/+1) levels span 0.04 eV, or 3% of HSE06's gap. From the vacuum, the 4 functionals' (+1/0) levels span 0.29 eV, or 19% of HSE06's gap. From the vacuum, the 3 functionals' (0/-1) levels span 0.03 eV, or 2% of HSE06's gap.", "states": [{"charge": 2, "method": "HSE06", "net_spin_μB": 1, "structure": "One Sn lies 1.28 Å along the normal and 0.50 Å sideways from a site of Sn, with 4 Se at 2.50 (×2), 2.52 and 2.58 Å and 1 Y at 3.39 Å. From it, that site's other neighbours are 1 Se at 4.38 Å. One Y lies 1.36 Å from the sheet's middle plane, in a hollow, with 4 Se at 2.73, 2.77 and 2.88 (×2) Å and 3 Sn at 3.05 and 3.39 (×2) Å. A site of Se is empty, and around it Sn–Sn is 3.66 Å, against 3.82 Å in the perfect sheet. Those two sites are 2.70 Å apart. Of the host's atoms, these have drawn apart: Se–Sn from 2.70 to 3.16 Å, Se–Sn from 2.70 to 3.19 Å, Se–Sn from 2.70 to 3.30 Å and Se–Sn from 2.70 to 3.40 Å. The sheet bends by 0.5 Å across the cell.", "largest_moments_μB": ["Sn 0.24", "Se 0.20", "Se 0.17", "Se 0.10", "Se 0.06"], "Bader_charges_e": ["Sn +1.26", "Y +1.87"], "one_electron_levels_in_the_gap_eV": {"HSE06": ["0.16: up, filled, 72% on Se, 23% on Sn, 5% on Y", "0.60: up, filled, 65% on Se, 32% on Sn", "0.19: down, filled, 71% on Se, 24% on Sn, 5% on Y", "1.30: down, empty, 64% on Se, 33% on Sn"], "r²SCAN+rVV10 with spin–orbit coupling": ["0.13 (×2): filled", "0.47: filled", "0.84: empty"]}, "charge_correction_eV": 2.34, "nearest_atoms": ["Sn 0.56 1.00 -1.41", "Y 0.25 -0.89 1.39", "Se 0.31 1.95 0.97", "Se 0.66 -1.50 -1.28", "Se -1.58 1.87 -2.39", "Se 2.87 1.76 -2.04", "Sn -1.85 -2.76 0.23", "Se 2.93 -0.64 1.89", "Se 0.79 -3.66 1.99", "Sn -3.45 0.46 -0.46", "Sn 2.82 -2.92 0.53", "Sn -1.52 3.80 -0.42", "Sn 2.69 3.94 -0.42", "Se -3.28 2.68 1.20", "Se -5.20 -0.58 1.37", "Se 0.59 4.83 -1.74", "Sn 4.54 0.47 0.01", "Se -3.63 -4.00 1.74", "Se -3.45 -1.92 -1.76"], "next_states_found": [{"higher_by_eV": {"HSE06": 0.03}, "net_spin_μB": 1, "structure": "One Sn lies 1.40 Å along the normal and 0.67 Å sideways from a site of Sn, with 4 Se at 2.48, 2.52 (×2) and 2.62 Å and 1 Y at 3.39 Å. From it, that site's other neighbours are 1 Se at 4.35 Å. One Y lies 0.28 Å inwards and 1.37 Å sideways from a site of Se, with 4 Se at 2.76 (×2), 2.82 and 2.87 Å and 4 Sn at 3.20, 3.39, 3.50 and 3.56 Å. Those two sites are 2.70 Å apart. Of the host's atoms, these have drawn apart: Se–Sn from 2.70 to 3.24 Å, Se–Sn from 2.70 to 3.30 Å and Se–Sn from 2.70 to 3.44 Å. The sheet bends by 0.4 Å across the cell."}]}, {"charge": 1, "method": "HSE06", "net_spin_μB": 0, "structure": "One Sn lies 1.44 Å along the normal and 0.60 Å sideways from a site of Sn, with 4 Se at 2.49, 2.51 (×2) and 2.61 Å and 1 Y at 3.36 Å. From it, that site's other neighbours are 1 Se at 4.31 Å. One Y lies 1.14 Å from the sheet's middle plane, in a hollow, with 4 Se at 2.74, 2.80, 2.91 and 2.94 Å and 4 Sn at 3.01, 3.36, 3.48 and 3.65 Å. A site of Se is empty, and around it Sn–Sn is 3.45 Å, against 3.82 Å in the perfect sheet. Those two sites are 2.71 Å apart. Of the host's atoms, these have drawn apart: Se–Sn from 2.70 to 3.19 Å, Se–Sn from 2.70 to 3.21 Å, Se–Sn from 2.70 to 3.28 Å (×2) and Se–Sn from 2.70 to 3.32 Å. The sheet bends by 0.4 Å across the cell.", "Bader_charges_e": ["Sn +1.25", "Y +1.84"], "one_electron_levels_in_the_gap_eV": {"HSE06": ["0.28: filled, 74% on Se, 21% on Sn, 5% on Y", "0.35: filled, 65% on Se, 29% on Sn, 7% on Y"], "r²SCAN+rVV10 with spin–orbit coupling": ["0.23 (×2): filled", "0.29 (×2): filled"]}, "charge_correction_eV": 0.61, "nearest_atoms": ["Sn 0.62 1.07 -1.64", "Y 0.08 -0.89 1.04", "Se 0.44 1.99 0.80", "Se 0.67 -1.44 -1.58", "Se -1.51 2.00 -2.51", "Se 2.99 1.79 -2.13", "Sn -3.14 0.30 -0.22", "Se 2.79 -0.63 1.68", "Sn -1.82 -2.88 -0.19", "Se 0.75 -3.65 1.78", "Sn 2.82 -2.93 0.40", "Sn -1.45 3.75 -0.41", "Sn 2.71 3.91 -0.42", "Se 0.65 4.87 -1.75", "Se -5.13 -0.71 1.41", "Se -3.18 2.77 1.32", "Sn 4.54 0.45 -0.08", "Se -3.48 -4.03 1.55"]}, {"charge": 0, "method": "HSE06", "net_spin_μB": 1, "structure": "One Sn lies 1.44 Å along the normal and 0.63 Å sideways from a site of Sn, with 4 Se at 2.50, 2.52 (×2) and 2.61 Å and 1 Y at 3.37 Å. From it, that site's other neighbours are 1 Se at 4.31 Å. One Y lies 1.12 Å from the sheet's middle plane, in a hollow, with 4 Se at 2.73, 2.79, 2.87 and 2.94 Å and 4 Sn at 3.01, 3.37, 3.46 and 3.68 Å. A site of Se is empty, and around it Sn–Sn is 3.45 Å, against 3.82 Å in the perfect sheet. Those two sites are 2.70 Å apart. Of the host's atoms, these have drawn apart: Se–Sn from 2.70 to 3.16 Å, Se–Sn from 2.70 to 3.19 Å, Se–Sn from 2.70 to 3.24 Å, Se–Sn from 2.70 to 3.28 Å and Se–Sn from 2.70 to 3.34 Å. The sheet bends by 0.4 Å across the cell.", "largest_moments_μB": ["Sn 0.20", "Se 0.13", "Se 0.11", "Se 0.10", "Se 0.09"], "Bader_charges_e": ["Sn +1.24", "Y +1.83"], "one_electron_levels_in_the_gap_eV": {"HSE06": ["0.27: up, filled, 73% on Se, 22% on Sn, 5% on Y", "0.36: up, filled, 66% on Se, 29% on Sn, 6% on Y", "1.07: up, filled, 68% on Se, 31% on Sn", "0.28: down, filled, 73% on Se, 22% on Sn, 5% on Y", "0.37: down, filled, 66% on Se, 29% on Sn, 6% on Y"], "r²SCAN+rVV10 with spin–orbit coupling": ["0.23 (×2): filled", "0.29 (×2): filled", "0.94: filled"]}, "nearest_atoms": ["Sn 1.27 0.02 -1.64", "Y -0.75 0.52 1.01", "Se 1.86 -0.66 0.81", "Se -0.91 1.30 -1.61", "Se 0.97 -2.29 -2.54", "Se 3.02 1.77 -2.13", "Sn -1.29 -2.88 -0.30", "Se 0.82 2.72 1.69", "Sn -3.40 -0.15 -0.24", "Se -2.82 2.47 1.76", "Sn -1.12 3.90 0.38", "Sn 2.54 -3.17 -0.47", "Sn 4.66 0.36 -0.23", "Se -3.18 -4.09 1.36", "Se 4.54 -1.97 -1.75", "Se 0.80 -4.13 1.25", "Sn 2.68 3.67 -0.08", "Se -5.22 -1.01 1.52"]}, {"charge": -1, "method": "HSE06", "net_spin_μB": 0, "structure": "One Sn lies 1.39 Å along the normal and 0.65 Å sideways from a site of Sn, with 4 Se at 2.51 (×2), 2.54 and 2.60 Å and 1 Y at 3.35 Å. From it, that site's other neighbours are 1 Se at 4.29 Å. One Y lies 1.12 Å from the sheet's middle plane, in a hollow, with 4 Se at 2.72, 2.80 (×2) and 2.93 Å and 4 Sn at 3.00, 3.35, 3.43 and 3.74 Å. A site of Se is empty, and around it Sn–Sn is 3.46 Å, against 3.82 Å in the perfect sheet. Those two sites are 2.70 Å apart. Of the host's atoms, these have drawn apart: Se–Sn from 2.70 to 3.18 Å, Se–Sn from 2.70 to 3.19 Å, Se–Sn from 2.70 to 3.20 Å, Se–Sn from 2.70 to 3.27 Å and Se–Sn from 2.70 to 3.39 Å. The sheet bends by 0.4 Å across the cell.", "Bader_charges_e": ["Sn +1.24", "Y +1.83"], "one_electron_levels_in_the_gap_eV": {"HSE06": ["0.29: filled, 73% on Se, 22% on Sn, 5% on Y", "0.40: filled, 67% on Se, 29% on Sn, 5% on Y", "0.95: filled, 69% on Se, 30% on Sn"], "r²SCAN+rVV10 with spin–orbit coupling": ["0.22 (×2): filled", "0.30 (×2): filled", "0.90 (×2): filled"]}, "charge_correction_eV": 0.47, "nearest_atoms": ["Sn 1.31 0.03 -1.55", "Y -0.80 0.54 1.00", "Se 1.69 -0.75 0.91", "Se -0.88 1.31 -1.60", "Se 3.02 1.81 -2.02", "Se 1.00 -2.25 -2.54", "Se 0.78 2.73 1.75", "Sn -1.27 -2.89 -0.39", "Se -2.86 2.48 1.74", "Sn -3.39 -0.16 -0.33", "Sn -1.12 3.90 0.38", "Sn 2.57 -3.22 -0.50", "Sn 4.59 0.32 0.12", "Se -3.17 -4.11 1.29", "Se 4.55 -2.03 -1.69", "Se 0.78 -4.15 1.18", "Sn 2.70 3.64 0.01", "Se -5.21 -1.02 1.46"], "next_states_found": [{"higher_by_eV": {"HSE06": 0.14}, "net_spin_μB": 0, "structure": "One Sn lies 1.60 Å along the normal and 0.68 Å sideways from a site of Sn, with 4 Se at 2.49, 2.51 (×2) and 2.62 Å and 1 Y at 3.42 Å. From it, that site's other neighbours are 1 Se at 4.70 Å. One Y lies 1.01 Å from the sheet's middle plane, in a hollow, with 4 Se at 2.73 (×2), 2.91 and 3.02 Å and 4 Sn at 3.03, 3.42 (×2) and 3.67 Å. A site of Se is empty, and around it Sn–Sn is 3.46 Å, against 3.82 Å in the perfect sheet. Those two sites are 2.70 Å apart. Of the host's atoms, these have drawn apart: Se–Sn from 2.70 to 3.19 Å, Se–Sn from 2.70 to 3.23 Å, Se–Sn from 2.70 to 3.26 Å, Se–Sn from 2.70 to 3.31 Å and Se–Sn from 2.70 to 3.33 Å, among others. The sheet bends by 0.4 Å across the cell."}]}], "lowest_neutral_shapes_of_the_search": [{"method": "r²SCAN+rVV10, roughly, in the small cell", "above_the_lowest_eV": 0.0, "net_spin_μB": 1, "structure": "One Sn lies 1.44 Å along the normal and 0.60 Å sideways from a site of Sn, with 4 Se at 2.51 (×3) and 2.63 Å and 1 Y at 3.37 Å. From it, that site's other neighbours are 1 Se at 4.29 Å. One Y lies 0.44 Å inwards and 1.37 Å sideways from a site of Se, with 4 Se at 2.77, 2.81, 2.85 and 2.92 Å and 4 Sn at 2.95, 3.37, 3.47 and 3.55 Å. Those two sites are 2.71 Å apart. Of the host's atoms, these have drawn apart: Se–Sn from 2.71 to 3.20 Å, Se–Sn from 2.71 to 3.26 Å and Se–Sn from 2.71 to 3.29 Å. The sheet bends by 0.2 Å across the cell."}, {"method": "r²SCAN+rVV10, roughly, in the small cell", "above_the_lowest_eV": 0.14, "net_spin_μB": 1, "structure": "One Sn lies 1.27 Å along the normal and 0.22 Å sideways from a site of Sn, with 4 Se at 2.53 (×2), 2.55 and 2.64 Å. From it, that site's other neighbours are 1 Se at 3.78 Å. One Se lies 0.46 Å inwards and 1.14 Å sideways from a site of Se, with 2 Sn at 2.64 and 2.71 Å and 1 Y at 2.95 Å. From it, that site's other neighbours are 1 Sn at 3.46 Å. One Y lies 0.37 Å beyond the sheet's outer plane of atoms, with 3 Se at 2.72, 2.77 and 2.95 Å and 2 Sn at 2.97 and 3.39 Å. A site of Se is empty, and around it Sn–Sn is 3.74 Å, against 3.82 Å in the perfect sheet. Of the host's atoms, these have drawn apart: Se–Sn from 2.71 to 3.55 Å, Se–Sn from 2.71 to 3.85 Å and Se–Sn from 2.71 to 3.99 Å. The sheet bends by 0.3 Å across the cell."}, {"method": "r²SCAN+rVV10, roughly, in the small cell", "above_the_lowest_eV": 0.22, "net_spin_μB": 1, "structure": "One Sn lies 1.23 Å along the normal and 0.41 Å sideways from a site of Sn, with 4 Se at 2.52 (×2), 2.63 and 2.95 Å and 1 Y at 3.00 Å. From it, that site's other neighbours are 1 Se at 4.06 Å. One Y lies 1.16 Å from the sheet's middle plane, with 4 Se at 2.74, 2.94, 3.07 and 3.14 Å and 4 Sn at 2.98, 3.00, 3.44 and 3.52 Å. A site of Se is empty, and around it Sn–Sn is 3.42 Å, against 3.82 Å in the perfect sheet. Those two sites are 2.71 Å apart. Of the host's atoms, these have drawn apart: Se–Sn from 2.71 to 3.28 Å. The sheet bends by 0.2 Å across the cell."}, {"method": "r²SCAN+rVV10, roughly, in the small cell", "above_the_lowest_eV": 0.3, "net_spin_μB": 1, "structure": "One Y lies 0.41 Å outwards and 1.37 Å sideways from a site of Se, with 2 Se at 2.72 and 2.74 Å and 3 Sn at 2.91, 3.42 and 3.76 Å. Of the host's atoms, these have drawn apart: Se–Sn from 2.71 to 3.48 Å and Se–Sn from 2.71 to 3.51 Å. The sheet bends by 0.2 Å across the cell."}], "the_same_neutral_atoms_as_another_defect": {"lower_by_eV": {"HSE06": 1.42, "r²SCAN+rVV10": 1.49}, "method": "HSE06", "net_spin_μB": 1, "structure": "One Sn lies 1.82 Å beyond the sheet's outer plane of atoms, in a hollow, with 3 Se at 2.67 and 2.74 (×2) Å and 1 Y at 3.76 Å. One Y lies 0.43 Å along the normal and 0.15 Å sideways from a site of Sn, with 5 Se at 2.75, 2.79, 2.81, 2.83 and 2.91 Å and 4 Sn at 3.71, 3.76 and 3.81 (×2) Å. A site of Se is empty, and around it Sn–Sn is 4.06 Å, against 3.82 Å in the perfect sheet. Those two sites are 2.70 Å apart. Of the host's atoms, these have drawn apart: Se–Sn from 2.70 to 3.21 Å and Se–Sn from 2.70 to 3.29 Å. The sheet bends by 0.3 Å across the cell."}, "run_times": ["r²SCAN+rVV10 single point in our DFT code (36 atoms): 18 s on 4 vCPUs (AMD EPYC).", "r²SCAN+rVV10 rough relaxations of the search, up to eight in turn, in our DFT code, 20 runs (36 atoms): 69 to 1,624 s each on 4 vCPUs (AMD EPYC 9755).", "relaxations with a learned potential, and not DFT (36 atoms): 9 s on one shared H100.", "r²SCAN+rVV10 single point in our DFT code, 6 runs (108 atoms): 45 to 212 s each on 16 vCPUs (AMD EPYC, AMD EPYC 9755).", "r²SCAN+rVV10 relaxation in our DFT code, 21 runs (108 atoms): 253 to 1,079 s each on 16 vCPUs (AMD EPYC 9755).", "HSE06 single point in our DFT code (108 atoms): 14 s on one H200.", "HSE06 relaxation in our DFT code, 13 runs (108 atoms): 14 to 33 s each on one H100.", "r²SCAN+rVV10 search for a lower electronic state in our DFT code, 6 runs (108 atoms): 325 to 617 s each on 16 vCPUs (AMD EPYC 9755, Intel Xeon 6975P-C).", "HSE06 search for a lower electronic state in our DFT code, 6 runs (108 atoms): 37 to 49 s each on one H100.", "screened hybrid single point in our DFT code (108 atoms): 36 s on one H200.", "screened hybrid single point with a search for a lower electronic state in our DFT code, 4 runs (108 atoms): 50 to 117 s each on one H100.", "rev-vdW-DF2 single point in our DFT code (108 atoms): 47 s on 16 vCPUs (AMD EPYC).", "rev-vdW-DF2 relaxation with a search for a lower electronic state in our DFT code, 4 runs (108 atoms): 170 to 479 s each on 16 vCPUs (AMD EPYC 9755).", "r²SCAN+rVV10 spin–orbit single point in our DFT code (108 atoms): 14 s on one H200.", "r²SCAN+rVV10 spin–orbit single point with a search for a lower electronic state in our DFT code, 4 runs (108 atoms): 21 to 43 s each on one H100."]}